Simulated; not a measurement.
{"material": "amorphous Sc₀.₆Sn₀.₄O₁.₇ on GaAs", "family": "amorphous insulators on silicon, germanium and other cubic channels", "design": {"channel": "GaAs", "host": "Sc", "guest": "Sn", "share": 0.4, "nitrogen": 0}, "what": "one cell of amorphous Sc₀.₆Sn₀.₄O₁.₇", "formula": "Sc24Sn16O68", "method": "Quenched from the melt with the learned potential PET-MAD, which also gave the vibrations, and relaxed with its cell in r²SCAN (our DFT code). The gap with vibrations is from one snapshot, so its difference from the gap at rest is noisy. A gap is at Γ. It passes over one filled level for every 20 anions, and up to as many empty ones that are spread over fewer than ten atoms. The optical permittivity is from r²SCAN in VASP.", "check_against_measurements": {"summary": "This method failed its check, against internal photoemission from one group on 12 channels and photoemission from seven groups on silicon. Between channels, a change in the insulator's conduction edge over the channel's valence edge was 0.68 eV off (root mean square), where 0.5 was allowed and predicting no change gives 0.70. A change of insulator was 0.69 eV off for electrons, against 0.64, and 0.87 for holes, against 0.92. Without silica, both were about twice as far off as predicting no change. Against internal photoemission, the conduction edges of insulators other than silica lay 0.5 eV too low on silicon, on average, and 0.5 eV too high on germanium. Barriers for holes were 0.7 eV too high on average, and Al₂O₃'s and HfO₂'s on silicon 0.9 to 2.3 eV too high. Nine of the alloy channels weren't compared, SiGe among them. The channel's gap, which the barrier for electrons subtracts, is unchecked, as are the density, the permittivity and the bonds.", "properties": {}}, "caveats": ["By our own rule, a cell is partly crystallised if its cations' strongest Bragg peak is over half a perfect crystal's. Glassy ones have 0.15 to 0.4 of it, and some lie between.", "The hybrid's gaps of these glasses can miss those of real films by about 2 eV either way. Silica's is 9.9 eV against a measured 8.9 (Afanas'ev and Stesmans, 2000)."], "quench_ps": 14.1, "partly_crystallised": false, "density_g_cm3": 4.404, "optical_permittivity_zz": 3.781, "gap_ev": {"r2scan": 2.951, "hse06": 3.986, "dielectric_dependent_pbe0": 4.868, "dielectric_dependent_pbe0_with_vibrations": 4.617}, "cations": {"Sc": {"anions_around": 5.958, "median_bond_angstrom": 2.113}, "Sn": {"anions_around": 5.375, "median_bond_angstrom": 2.036}}, "largest_force_left_ev_angstrom": 0.04, "structure_from_learned_potential": {"lattice_angstrom": [[11.524, 0.0, 0.0], [0.0, 11.524, 0.0], [0.0, 0.0, 11.524]], "sites_fractional": [["Sc", 0.6381, 0.1969, 0.1851], ["O", 0.5299, 0.106, 0.6569], ["O", 0.3638, 0.8758, 0.5302], ["Sc", 0.0345, 0.6809, 0.7709], ["Sn", 0.0635, 0.8017, 0.4527], ["O", 0.1902, 0.1741, 0.5975], ["O", 0.9393, 0.6751, 0.4254], ["Sn", 0.7033, 0.3149, 0.4285], ["O", 0.7235, 0.1499, 0.786], ["O", 0.9606, 0.8256, 0.1039], ["O", 0.582, 0.067, 0.0689], ["O", 0.8521, 0.4619, 0.0468], ["O", 0.9989, 0.3569, 0.1638], ["O", 0.8681, 0.109, 0.267], ["Sn", 0.8748, 0.2, 0.7048], ["Sc", 0.3086, 0.6284, 0.8795], ["Sn", 0.9261, 0.7219, 0.2461], ["O", 0.9419, 0.8753, 0.3331], ["Sc", 0.3456, 0.1262, 0.6961], ["Sc", 0.8115, 0.7948, 0.9968], ["O", 0.5945, 0.5698, 0.2753], ["Sc", 0.2847, 0.3742, 0.755], ["Sc", 0.9293, 0.0047, 0.147], ["Sn", 0.5665, 0.7546, 0.8952], ["O", 0.7536, 0.2113, 0.0451], ["O", 0.2747, 0.3968, 0.5691], ["O", 0.8608, 0.3391, 0.8377], ["Sn", 0.008, 0.4259, 0.7833], ["O", 0.6353, 0.4844, 0.0212], ["O", 0.809, 0.4538, 0.4234], ["O", 0.328, 0.6405, 0.6906], ["O", 0.1912, 0.2792, 0.3215], ["Sc", 0.3144, 0.3239, 0.2071], ["Sc", 0.238, 0.5644, 0.5582], ["O", 0.7032, 0.3438, 0.2563], ["Sn", 0.5186, 0.0331, 0.435], ["O", 0.9899, 0.3316, 0.636], ["O", 0.3019, 0.5018, 0.1836], ["O", 0.0102, 0.1359, 0.7989], ["Sn", 0.5822, 0.9486, 0.6934], ["Sc", 0.2155, 0.0067, 0.1333], ["O", 0.5224, 0.2621, 0.9082], ["Sc", 0.7019, 0.0682, 0.9468], ["Sc", 0.2179, 0.6704, 0.1783], ["Sn", 0.6059, 0.2677, 0.7026], ["Sn", 0.4311, 0.1505, 0.0118], ["O", 0.6233, 0.8088, 0.0516], ["Sc", 0.1265, 0.3034, 0.4987], ["O", 0.489, 0.605, 0.8624], ["O", 0.572, 0.3532, 0.5322], ["Sn", 0.4316, 0.5471, 0.2958], ["Sc", 0.4782, 0.8529, 0.1348], ["Sc", 0.0968, 0.8134, 0.9843], ["O", 0.7535, 0.2581, 0.5905], ["Sc", 0.4101, 0.3083, 0.499], ["O", 0.4118, 0.0622, 0.8585], ["O", 0.2028, 0.7745, 0.8315], ["O", 0.8167, 0.9683, 0.0188], ["O", 0.4671, 0.9239, 0.309], ["O", 0.9631, 0.5607, 0.8898], ["O", 0.191, 0.7575, 0.3497], ["O", 0.4705, 0.2517, 0.1524], ["O", 0.9918, 0.2171, 0.4218], ["O", 0.9976, 0.1505, 0.06], ["O", 0.0483, 0.6092, 0.201], ["O", 0.6418, 0.4211, 0.7851], ["O", 0.3931, 0.1371, 0.483], ["O", 0.1567, 0.5113, 0.7487], ["O", 0.2445, 0.2219, 0.8133], ["O", 0.1278, 0.7307, 0.6025], ["Sn", 0.5159, 0.4359, 0.9092], ["O", 0.0798, 0.9611, 0.5041], ["O", 0.0953, 0.4845, 0.4772], ["Sn", 0.9006, 0.2938, 0.0201], ["Sn", 0.2916, 0.809, 0.6696], ["O", 0.1592, 0.9877, 0.9654], ["O", 0.1994, 0.8351, 0.127], ["O", 0.9144, 0.0699, 0.5963], ["O", 0.1672, 0.6316, 0.0066], ["O", 0.7287, 0.6775, 0.8838], ["O", 0.6293, 0.1525, 0.3654], ["O", 0.4549, 0.843, 0.7584], ["O", 0.926, 0.5662, 0.6752], ["O", 0.3635, 0.6188, 0.4405], ["O", 0.2591, 0.1885, 0.0714], ["O", 0.3954, 0.7157, 0.2225], ["Sc", 0.7696, 0.5099, 0.8928], ["Sc", 0.36, 0.7907, 0.3839], ["O", 0.6606, 0.9068, 0.8382], ["O", 0.0898, 0.0499, 0.2456], ["O", 0.0645, 0.3514, 0.9405], ["O", 0.6201, 0.9262, 0.5282], ["Sc", 0.1287, 0.1706, 0.93], ["O", 0.3762, 0.9841, 0.0717], ["Sc", 0.0916, 0.0516, 0.6573], ["Sc", 0.3214, 0.9232, 0.9008], ["Sn", 0.934, 0.5191, 0.5112], ["Sc", 0.0341, 0.5094, 0.0537], ["O", 0.4161, 0.379, 0.3425], ["O", 0.3424, 0.449, 0.9006], ["O", 0.961, 0.7923, 0.8725], ["O", 0.7954, 0.6697, 0.1544], ["Sc", 0.7132, 0.5073, 0.1753], ["O", 0.2429, 0.9721, 0.7225], ["O", 0.4283, 0.2953, 0.6907], ["Sn", 0.0383, 0.2175, 0.2533], ["Sc", 0.9394, 0.0483, 0.425], ["O", 0.4015, 0.7788, 0.9722]]}, "structure_after_r2scan": {"lattice_angstrom": [[11.553, -0.472, 0.212], [-0.472, 11.677, 0.222], [0.212, 0.222, 11.392]], "sites_fractional": [["Sc", 0.6619, 0.1556, 0.214], ["O", 0.5353, 0.1369, 0.7212], ["O", 0.3627, 0.8889, 0.5107], ["Sc", 0.0246, 0.6893, 0.7546], ["Sn", 0.0598, 0.8227, 0.4428], ["O", 0.1822, 0.2129, 0.5857], ["O", 0.9594, 0.6689, 0.4149], ["Sn", 0.6968, 0.3129, 0.4289], ["O", 0.7398, 0.091, 0.7895], ["O", 0.9874, 0.8302, 0.1009], ["O", 0.5799, 0.0414, 0.0869], ["O", 0.8466, 0.4396, 0.0467], ["O", 0.0242, 0.3545, 0.1486], ["O", 0.8154, 0.068, 0.2705], ["Sn", 0.861, 0.2033, 0.7067], ["Sc", 0.2868, 0.5988, 0.8319], ["Sn", 0.9549, 0.7106, 0.2375], ["O", 0.938, 0.8633, 0.3196], ["Sc", 0.3539, 0.1113, 0.722], ["Sc", 0.8241, 0.7764, 0.003], ["O", 0.6158, 0.5789, 0.2759], ["Sc", 0.2565, 0.3476, 0.7199], ["Sc", 0.9185, 0.9931, 0.1617], ["Sn", 0.582, 0.737, 0.9288], ["O", 0.756, 0.1882, 0.0477], ["O", 0.28, 0.4148, 0.5458], ["O", 0.8436, 0.3362, 0.8314], ["Sn", 0.9967, 0.4315, 0.7747], ["O", 0.6272, 0.4876, 0.028], ["O", 0.8144, 0.4488, 0.412], ["O", 0.3318, 0.6746, 0.6685], ["O", 0.226, 0.2896, 0.3238], ["Sc", 0.3618, 0.3293, 0.2012], ["Sc", 0.2377, 0.5745, 0.5504], ["O", 0.703, 0.3262, 0.2523], ["Sn", 0.5065, 0.0204, 0.4571], ["O", 0.9786, 0.3466, 0.6224], ["O", 0.3538, 0.5068, 0.1562], ["O", 0.9979, 0.1395, 0.7945], ["Sn", 0.5986, 0.9855, 0.7241], ["Sc", 0.1863, 0.9387, 0.1647], ["O", 0.4469, 0.3079, 0.0326], ["Sc", 0.7128, 0.0391, 0.9622], ["Sc", 0.2513, 0.6498, 0.1267], ["Sn", 0.5812, 0.3021, 0.6837], ["Sn", 0.4177, 0.1337, 0.071], ["O", 0.653, 0.7924, 0.0766], ["Sc", 0.1207, 0.3212, 0.4705], ["O", 0.4636, 0.6131, 0.8949], ["O", 0.5614, 0.3642, 0.5189], ["Sn", 0.4495, 0.5661, 0.2906], ["Sc", 0.5141, 0.8736, 0.1454], ["Sc", 0.0871, 0.8426, 0.9483], ["O", 0.7384, 0.2768, 0.6066], ["Sc", 0.3884, 0.2987, 0.4848], ["O", 0.4001, 0.0794, 0.9113], ["O", 0.1884, 0.765, 0.8205], ["O", 0.8325, 0.95, 0.0189], ["O", 0.5, 0.9202, 0.3197], ["O", 0.9683, 0.5618, 0.8837], ["O", 0.1884, 0.8255, 0.317], ["O", 0.47, 0.1892, 0.2244], ["O", 0.0041, 0.2237, 0.3727], ["O", 0.9917, 0.1472, 0.0714], ["O", 0.0789, 0.6124, 0.1828], ["O", 0.6112, 0.411, 0.8105], ["O", 0.4016, 0.1269, 0.522], ["O", 0.1568, 0.5112, 0.7263], ["O", 0.2357, 0.1984, 0.809], ["O", 0.129, 0.7453, 0.5839], ["Sn", 0.4846, 0.4452, 0.9335], ["O", 0.0475, 0.972, 0.5059], ["O", 0.099, 0.4955, 0.4613], ["Sn", 0.9035, 0.284, 0.0245], ["Sn", 0.2838, 0.8369, 0.6645], ["O", 0.1583, 0.9962, 0.979], ["O", 0.2161, 0.8033, 0.0574], ["O", 0.9099, 0.1082, 0.5772], ["O", 0.1948, 0.5719, 0.9866], ["O", 0.7317, 0.6634, 0.8921], ["O", 0.6325, 0.149, 0.3986], ["O", 0.417, 0.925, 0.7547], ["O", 0.922, 0.5662, 0.6667], ["O", 0.3519, 0.6337, 0.4183], ["O", 0.2398, 0.2005, 0.1008], ["O", 0.4066, 0.7275, 0.2121], ["Sc", 0.759, 0.4936, 0.9023], ["Sc", 0.3559, 0.8023, 0.3649], ["O", 0.6505, 0.8867, 0.8505], ["O", 0.0755, 0.0435, 0.2484], ["O", 0.0539, 0.3433, 0.919], ["O", 0.6161, 0.9482, 0.5614], ["Sc", 0.12, 0.1604, 0.9317], ["O", 0.3529, 0.9717, 0.1273], ["Sc", 0.0814, 0.0779, 0.6463], ["Sc", 0.3333, 0.9182, 0.9342], ["Sn", 0.9374, 0.5122, 0.5058], ["Sc", 0.0379, 0.5041, 0.0473], ["O", 0.4381, 0.3977, 0.3399], ["O", 0.3419, 0.4387, 0.8391], ["O", 0.9502, 0.7929, 0.8561], ["O", 0.8331, 0.6443, 0.1403], ["Sc", 0.7173, 0.4939, 0.1788], ["O", 0.2101, 0.9832, 0.7036], ["O", 0.407, 0.2895, 0.6746], ["Sn", 0.1011, 0.2177, 0.2171], ["Sc", 0.9296, 0.0664, 0.4106], ["O", 0.4484, 0.8206, 0.9868]]}, "run_times": ["r²SCAN and HSE06 on the channel's crystal in our DFT code (8 atoms): 46 s on 16 vCPUs (Intel Xeon).", "melt, quench and vibrations of the glass with PET-MAD, 6 runs (108 atoms): 2,103 to 2,204 s each on 4 vCPUs (AMD EPYC).", "r²SCAN relaxation of the glass in our DFT code, 6 runs (108 atoms): 97 to 537 s each on 16 vCPUs (AMD EPYC).", "levels of the glass in our DFT code, once with HSE06 and twice with dielectric-dependent PBE0, 6 runs (108 atoms): 332 to 601 s each on 16 vCPUs (AMD EPYC, Intel Xeon).", "melt and quench of the insulator on the channel with PET-MAD, 10 runs (235 atoms): 562 to 1,365 s each on 16 vCPUs (AMD EPYC, Intel Xeon).", "r²SCAN relaxation of the stack in our DFT code, 10 runs (235 atoms): 255 to 679 s each on 16 vCPUs (AMD EPYC, Intel Xeon)."]}